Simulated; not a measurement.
{"material": "amorphous SiO₂/largely crystalline HfO₂ with an oxide layer of 75% Nb and 25% Ge", "family": "dipole layers between amorphous silica and largely crystalline hafnia", "design": {"dopant": "Ge", "codopant": "Nb", "share": 75}, "added_cations_1e14_per_cm2": {"Ge": 1.81, "Nb": 5.44}, "method": "Learned potentials made this structure. NEP89 quenched the two films, and PET-MAD relaxed them, and then, with every mass set to 25 u, melted the middle of the stack at 5000 K, held it at 3200 K for 4.5 ps, cooled it to 1400 K in 9 ps and then to 100 K, and relaxed it. r²SCAN at 500 eV (PAW, Γ point, dipole correction) then relaxed it for up to 12 steps, towards 0.12 eV/Å. Atoms tagged 0 stayed where the potentials put them, and those tagged 2 moved as one body. The undoped stacks' and crystalline oxides' values were calculated beforehand in the DFT code, with the same PAW files. A threshold shift is the vacuum step of a blank, which is the same stack with a layer of HfO₂, less this stack's.", "check_against_measurements": "This method missed its check: for six elements, differences between mean shifts were 0.32 V off, where 0.25 was allowed and predicting no change gives 0.44. That supports a large change's direction, and not its size. The other quantities are unchecked. No measured shift was compared for Ge. No measured shift was compared for Nb.", "limits": "There is no silicon channel, gate metal or fixed charge, and the layer was put at the interface by hand. The potentials have no explicit long-range electrostatics. PET-MAD's energies favour large dipoles more than r²SCAN's do, so it probably exaggerates differences between layers. The slab's free faces can set its gap. The melt's height is fixed by an assumed volume for each oxide, which the added thickness mostly repeats.", "note": "This is one small glass. Its step scatters from glass to glass by 0.6 to 1.2 V, depending on the layer, so only the mean of many is a prediction. A state's shares are as the DFT code divides it among the atoms, and another division would give other shares.", "zero_of_the_shifts": "The blank only adds HfO₂ to HfO₂, which should shift nothing, yet its vacuum step lies 0.26 ± 0.05 V from that of the stack with no layer, for an unknown cause. So the zero of these shifts is unsure by about that much, and those from the blank were mostly more negative than the measured ones. This layer's mean shift is negative from the blank and positive from the stack with no layer, so the calculation doesn't show which way it moves a threshold.", "threshold_shift_of_all_cells_V": {"mean": -0.16, "standard_error": 0.061, "cells": 126, "mean_from_the_stack_with_no_layer": 0.1}, "r2SCAN": {"vacuum_step_hafnia_less_silica_eV": -1.658, "slab_gap_eV": 3.529, "highest_filled_state_shares": {"O": 0.95, "Si": 0.0, "Hf": 0.03, "Nb": 0.02, "Ge": 0.0}, "lowest_empty_state_shares": {"O": 0.33, "Si": 0.01, "Hf": 0.01, "Nb": 0.65, "Ge": 0.0}, "threshold_shift_V": -0.197, "largest_force_left_eV_per_angstrom": 0.119, "dopants": {"Ge": {"effective_coordination_number": 4.3, "oxygen_bond_angstrom": 1.793, "share_of_its_oxygens_on_Si": 0.33, "share_of_its_oxygens_on_Hf": 0.44}, "Nb": {"effective_coordination_number": 4.81, "oxygen_bond_angstrom": 1.936, "share_of_its_oxygens_on_Si": 0.31, "share_of_its_oxygens_on_Hf": 0.46}}, "Si_O_Si_bridges": 42, "oxygens_on_one_Si": 12, "O_O_bonds": 0}, "structure_from_the_learned_potentials": {"cell_angstrom": [10.5, 10.5, 30.0], "elements": "O O O O O O O O O O Si O O Si O Si O Si Si Si O O Si O Si Si O O O O O O O O O Si Si Si Si O O O O Si Si Si Si O O O O O O Si O Si Si Si O Si Si O O O Si O O O O O O O Hf O O Hf O O O Hf Hf O Hf O Hf Hf Hf Hf O Hf O O Hf O O O Hf Hf Hf O O O O O O O O O O O O Hf Hf O Hf Hf O O O Hf O O Hf O O O O O Hf O O O O O O Hf O O Hf O O O O Hf O O Nb O O O O Ge O O Nb O O Nb O O O O O Ge O O Nb O Nb O Nb", "tags": "000000101001100110010111001110000001011111110011010100101011101010111111111211222211112211212122112222211112221211221211111121212122122122112222111111111111111111111111111", "positions_angstrom": [[5.554, 1.892, 6.391], [6.562, 4.452, 5.883], [10.26, 9.547, 7.828], [0.335, 1.472, 8.947], [4.855, 10.169, 7.756], [3.696, 0.195, 5.415], [10.41, 0.679, 15.36], [0.95, 10.071, 5.502], [2.22, 0.018, 11.891], [6.982, 8.707, 7.856], [5.445, 3.518, 6.685], [4.308, 8.568, 14.698], [4.71, 0.646, 11.673], [2.313, 3.588, 6.319], [0.058, 5.784, 8.094], [3.418, 7.412, 9.688], [2.301, 5.987, 13.49], [0.138, 5.9, 6.48], [1.889, 1.726, 8.551], [1.388, 7.28, 13.262], [4.656, 7.613, 8.661], [2.199, 6.418, 9.308], [4.193, 9.764, 15.802], [7.983, 3.484, 9.474], [2.177, 0.62, 5.875], [10.296, 10.442, 9.157], [5.728, 6.441, 12.891], [0.794, 3.866, 12.768], [9.496, 2.466, 11.271], [8.821, 9.131, 5.798], [3.919, 3.954, 6.227], [5.776, 3.847, 8.275], [0.394, 7.495, 6.13], [2.238, 0.575, 7.483], [6.264, 9.827, 5.615], [6.186, 0.152, 11.243], [7.304, 8.705, 6.243], [3.226, 1.192, 11.392], [0.681, 5.866, 9.554], [1.762, 7.9, 11.83], [8.776, 0.573, 9.52], [6.257, 5.382, 10.413], [2.848, 8.933, 9.834], [5.127, 5.738, 11.563], [7.601, 5.665, 6.325], [6.919, 4.729, 9.079], [8.32, 2.026, 10.201], [7.028, 9.939, 12.43], [7.612, 5.646, 7.948], [4.124, 6.852, 11.001], [9.173, 5.46, 5.879], [9.333, 9.341, 13.727], [2.057, 3.175, 7.866], [10.387, 9.056, 6.286], [0.348, 9.601, 10.383], [5.102, 0.3, 6.271], [7.919, 8.798, 13.148], [5.566, 8.991, 8.621], [0.634, 4.412, 10.281], [1.786, 9.26, 11.013], [10.214, 3.887, 11.544], [7.103, 7.134, 5.788], [7.078, 8.195, 14.393], [1.957, 2.213, 5.453], [9.419, 6.581, 11.862], [1.336, 4.87, 5.969], [5.946, 9.538, 10.086], [8.213, 7.634, 12.026], [4.207, 4.523, 12.113], [10.221, 6.83, 10.455], [2.875, 1.566, 9.84], [6.92, 1.545, 10.864], [4.918, 3.221, 19.008], [8.403, 5.437, 19.33], [8.459, 7.119, 20.972], [1.373, 7.244, 23.053], [5.4, 5.096, 18.181], [6.482, 4.037, 20.217], [8.373, 5.879, 24.528], [10.123, 4.579, 24.157], [4.876, 1.995, 23.056], [4.876, 5.876, 24.525], [10.234, 5.839, 20.312], [7.972, 1.288, 16.579], [1.605, 3.232, 19.173], [8.539, 8.156, 18.834], [6.621, 9.828, 24.155], [6.626, 4.583, 24.156], [2.686, 9.35, 19.548], [6.588, 0.498, 20.365], [6.622, 8.355, 22.763], [3.373, 3.983, 20.186], [1.372, 1.993, 23.057], [8.333, 9.842, 20.184], [1.372, 8.684, 24.578], [8.371, 0.626, 24.532], [4.771, 8.58, 18.926], [9.939, 0.638, 20.352], [10.121, 9.83, 24.156], [3.124, 3.105, 22.771], [10.123, 3.105, 22.769], [8.37, 8.685, 24.575], [4.877, 3.436, 24.582], [1.491, 8.559, 14.262], [3.628, 9.187, 17.233], [4.845, 6.841, 20.906], [3.398, 7.03, 18.761], [4.87, 0.626, 24.528], [10.123, 8.355, 22.766], [3.123, 8.356, 22.766], [4.994, 2.248, 17.012], [8.373, 7.243, 23.05], [3.014, 5.947, 20.447], [1.372, 1.634, 20.749], [4.872, 7.244, 23.051], [3.124, 4.579, 24.158], [3.264, 1.762, 18.83], [1.374, 5.875, 24.526], [0.379, 9.107, 16.571], [6.712, 6.017, 20.474], [0.233, 10.108, 18.806], [9.53, 1.749, 18.659], [1.57, 8.368, 18.054], [10.196, 3.766, 20.033], [8.374, 3.436, 24.582], [10.434, 7.419, 18.93], [10.12, 5.827, 22.57], [8.299, 1.841, 20.927], [8.373, 1.993, 23.057], [4.925, 1.795, 20.862], [1.372, 3.433, 24.585], [3.116, 0.578, 22.571], [1.378, 6.955, 21.038], [3.123, 5.828, 22.571], [10.119, 0.577, 22.572], [3.249, 0.526, 20.441], [4.873, 8.684, 24.579], [6.62, 0.578, 22.571], [8.265, 3.359, 19.245], [4.957, 9.735, 20.616], [1.37, 0.625, 24.53], [6.625, 5.828, 22.568], [6.626, 3.106, 22.768], [3.122, 9.831, 24.156], [5.67, 10.426, 15.833], [4.159, 5.595, 15.162], [2.646, 4.09, 13.197], [3.202, 4.045, 17.543], [6.817, 5.594, 15.244], [2.903, 2.417, 12.354], [9.048, 4.998, 11.847], [6.324, 0.954, 17.127], [6.576, 7.591, 19.138], [6.666, 1.956, 18.843], [9.636, 0.445, 17.142], [7.821, 3.948, 17.361], [3.158, 0.562, 15.614], [7.059, 5.636, 17.051], [8.496, 9.54, 17.428], [2.105, 6.817, 16.711], [10.36, 6.778, 13.17], [2.77, 3.276, 14.918], [1.303, 2.325, 17.305], [0.157, 9.504, 14.851], [6.001, 10.205, 18.424], [1.43, 5.236, 19.241], [5.58, 7.069, 14.667], [8.298, 6.962, 17.175], [2.985, 2.251, 16.471], [5.338, 7.129, 16.758], [3.686, 5.887, 16.913]]}, "structure_after_r2SCAN": {"cell_angstrom": [10.5, 10.5, 30.0], "elements": "O O O O O O O O O O Si O O Si O Si O Si Si Si O O Si O Si Si O O O O O O O O O Si Si Si Si O O O O Si Si Si Si O O O O O O Si O Si Si Si O Si Si O O O Si O O O O O O O Hf O O Hf O O O Hf Hf O Hf O Hf Hf Hf Hf O Hf O O Hf O O O Hf Hf Hf O O O O O O O O O O O O Hf Hf O Hf Hf O O O Hf O O Hf O O O O O Hf O O O O O O Hf O O Hf O O O O Hf O O Nb O O O O Ge O O Nb O O Nb O O O O O Ge O O Nb O Nb O Nb", "tags": "000000101001100110010111001110000001011111110011010100101011101010111111111211222211112211212122112222211112221211221211111121212122122122112222111111111111111111111111111", "positions_angstrom": [[5.554, 1.892, 6.391], [6.562, 4.452, 5.883], [10.26, 9.547, 7.828], [0.335, 1.472, 8.947], [4.855, 10.169, 7.756], [3.696, 0.195, 5.415], [10.602, 0.686, 15.38], [0.95, 10.071, 5.502], [2.252, -0.022, 11.893], [6.982, 8.707, 7.856], [5.445, 3.518, 6.685], [4.449, 8.577, 14.744], [4.734, 0.623, 11.668], [2.313, 3.588, 6.319], [0.058, 5.784, 8.094], [3.427, 7.389, 9.69], [2.343, 5.946, 13.514], [0.138, 5.9, 6.48], [1.889, 1.726, 8.551], [1.435, 7.245, 13.28], [4.656, 7.613, 8.661], [2.237, 6.357, 9.313], [4.379, 9.767, 15.853], [7.991, 3.485, 9.462], [2.177, 0.62, 5.875], [10.296, 10.442, 9.157], [5.774, 6.437, 12.898], [0.842, 3.837, 12.756], [9.498, 2.461, 11.278], [8.821, 9.131, 5.798], [3.919, 3.954, 6.227], [5.776, 3.847, 8.275], [0.394, 7.495, 6.13], [2.238, 0.575, 7.483], [6.264, 9.827, 5.615], [6.218, 0.148, 11.236], [7.304, 8.705, 6.243], [3.246, 1.157, 11.39], [0.709, 5.833, 9.546], [1.776, 7.881, 11.847], [8.779, 0.578, 9.517], [6.26, 5.38, 10.416], [2.819, 8.895, 9.82], [5.146, 5.745, 11.577], [7.601, 5.665, 6.325], [6.919, 4.729, 9.079], [8.328, 2.032, 10.197], [7.11, 9.963, 12.412], [7.612, 5.646, 7.948], [4.145, 6.864, 11.016], [9.173, 5.46, 5.879], [9.438, 9.388, 13.737], [2.057, 3.175, 7.866], [10.387, 9.056, 6.286], [0.346, 9.608, 10.393], [5.102, 0.3, 6.271], [8.027, 8.838, 13.132], [5.566, 8.991, 8.621], [0.643, 4.374, 10.264], [1.781, 9.233, 11.014], [10.24, 3.87, 11.546], [7.103, 7.134, 5.788], [7.192, 8.219, 14.374], [1.957, 2.213, 5.453], [9.483, 6.576, 11.874], [1.336, 4.87, 5.969], [5.962, 9.528, 10.087], [8.308, 7.667, 12.019], [4.23, 4.518, 12.12], [10.288, 6.81, 10.47], [2.868, 1.556, 9.85], [6.925, 1.552, 10.851], [5.159, 3.244, 19.033], [8.655, 5.453, 19.422], [8.709, 7.166, 21.018], [1.636, 7.274, 23.1], [5.613, 5.093, 18.173], [6.709, 4.082, 20.236], [8.635, 5.909, 24.576], [10.386, 4.609, 24.205], [5.138, 2.025, 23.103], [5.138, 5.906, 24.572], [10.493, 5.866, 20.356], [8.17, 1.295, 16.579], [1.858, 3.256, 19.214], [8.759, 8.168, 18.876], [6.884, 9.858, 24.202], [6.888, 4.613, 24.203], [2.939, 9.379, 19.605], [6.834, 0.528, 20.406], [6.884, 8.385, 22.81], [3.627, 4.008, 20.222], [1.635, 2.023, 23.104], [8.571, 9.88, 20.241], [1.634, 8.714, 24.625], [8.634, 0.656, 24.58], [4.995, 8.61, 18.986], [10.177, 0.669, 20.381], [10.384, 9.86, 24.203], [3.387, 3.135, 22.819], [10.386, 3.135, 22.817], [8.633, 8.715, 24.622], [5.139, 3.466, 24.63], [1.57, 8.506, 14.295], [3.822, 9.19, 17.285], [5.094, 6.88, 20.963], [3.653, 7.037, 18.807], [5.132, 0.656, 24.575], [10.386, 8.385, 22.813], [3.386, 8.386, 22.813], [5.207, 2.264, 17.035], [8.635, 7.273, 23.098], [3.269, 5.971, 20.494], [1.628, 1.659, 20.796], [5.135, 7.274, 23.098], [3.387, 4.609, 24.205], [3.509, 1.778, 18.866], [1.636, 5.905, 24.574], [0.541, 9.124, 16.606], [6.962, 6.051, 20.528], [0.475, 10.134, 18.85], [9.739, 1.759, 18.69], [1.775, 8.427, 18.1], [10.449, 3.785, 20.047], [8.636, 3.466, 24.63], [10.657, 7.438, 18.978], [10.383, 5.857, 22.618], [8.543, 1.886, 20.967], [8.636, 2.023, 23.105], [5.178, 1.822, 20.904], [1.635, 3.463, 24.633], [3.378, 0.608, 22.619], [1.641, 6.995, 21.081], [3.386, 5.858, 22.619], [10.381, 0.607, 22.62], [3.502, 0.556, 20.49], [5.135, 8.714, 24.626], [6.883, 0.608, 22.619], [8.5, 3.393, 19.277], [5.21, 9.76, 20.678], [1.633, 0.655, 24.577], [6.887, 5.858, 22.615], [6.888, 3.136, 22.816], [3.384, 9.861, 24.203], [5.864, 10.402, 15.898], [4.286, 5.64, 15.206], [2.695, 4.047, 13.207], [3.397, 4.057, 17.581], [6.993, 5.625, 15.236], [2.948, 2.374, 12.379], [9.091, 4.997, 11.855], [6.531, 0.964, 17.157], [6.802, 7.599, 19.177], [6.906, 1.982, 18.867], [9.833, 0.476, 17.167], [8.071, 4.005, 17.397], [3.352, 0.568, 15.667], [7.26, 5.653, 17.04], [8.696, 9.578, 17.511], [2.279, 6.848, 16.797], [10.401, 6.757, 13.203], [2.926, 3.286, 14.955], [1.526, 2.312, 17.369], [0.27, 9.501, 14.873], [6.211, 10.235, 18.477], [1.688, 5.262, 19.308], [5.719, 7.079, 14.68], [8.505, 6.967, 17.221], [3.194, 2.264, 16.508], [5.537, 7.137, 16.772], [3.865, 5.913, 16.967]]}, "run_times": ["melt and quench of 2 cells with the learned potential PET-MAD, 64 runs (171 atoms): 3,231 to 6,951 s each on 4 vCPUs (AMD EPYC).", "r²SCAN relaxation, 127 runs (171 atoms): 97 to 907 s each on 16 vCPUs (AMD EPYC, Intel Xeon).", "HSE06 single point, 4 runs (171 atoms): 388 to 1,281 s each on 16 vCPUs (AMD EPYC, Intel Xeon)."]}